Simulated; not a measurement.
{"material": "amorphous Al₀.₈Ga₀.₂O₁.₂₉N₀.₁₄ on GaN", "family": "amorphous insulators on GaN and silicon carbide", "design": {"channel": "GaN", "host": "Al", "guest": "Ga", "share": 0.2, "nitrogen": 0.1}, "what": "one periodic stack of amorphous Al₀.₈Ga₀.₂O₁.₂₉N₀.₁₄ and GaN(0001), with two interfaces", "formula": "Al44Ga131H18N129O78", "method": "Quenched from the melt with the learned potential PET-MAD, and partly relaxed in r²SCAN with the channel's inner planes held. The barriers use this stack's line-up, HSE06 edges for the channel, and dielectric-dependent PBE0 edges for the vibrating glass. The channel is two mirrored halves, whose backs are capped with hydrogen and face each other across a gap.", "check_against_measurements": {"summary": "Barriers for holes were compared with 18 photoemission values from three groups, mostly of simple oxides on GaN. A change of insulator within one group's values was 0.63 eV off, against 1.03 eV for predicting no change, but among the metal oxides alone it was hardly better than predicting no change. Barriers for electrons failed the same check (1.6 eV off, no better than no change), and oxynitrides, the interface's own dipole and the other properties are unchecked.", "properties": {"barrier for holes": {"bar": "missed, with an error in a change of 0.63 eV, where 0.5 was allowed and predicting no change gives 1.03", "least_change_taken_as_resolved": "0.65 eV"}}, "failed": {"barrier for electrons": "an error in a change of 1.63 eV, against a bar of 0.50 and 1.60 for predicting no change"}}, "known_limit": "Against 12 measured cases on GaN and SiC, ten of this method's conduction edges were within about 0.8 eV, as often high as low. MgO's was about 3 eV too low, and that of an oxide of Al and Ti 1.5 eV too high. So a change in the barrier for electrons between insulators was no better than predicting none.", "caveats": ["By our own rule, a cell is partly crystallised if its cations' strongest Bragg peak is over half a perfect crystal's. Glassy ones have 0.15 to 0.4 of it, and some lie between.", "The hybrid's gaps of these glasses can miss those of real films by about 2 eV either way. Silica's is 9.9 eV against a measured 8.9 (Afanas'ev and Stesmans, 2000), and MgO's barriers on GaN are 2.3 eV for holes and 0.1 for electrons, against a measured 1.2 and 2.8 (Supardan and colleagues, 2019)."], "against_photoemission": "This very pair wasn't compared. In the check's Al₂O₃ on GaN, the insulator's conduction edge over the channel's valence edge is 0.13 eV above the median of 3 series of measurements (whose values span 0.8 eV), and the barrier for holes is within 0.1 eV of the median of 2 series of measurements (whose values span 0.8 eV). Nitrogen moves the valence edge, and this design may miss by another amount.", "quench_ps": 13.8, "partly_crystallised": false, "strongest_bragg_peak_of_the_cations": 0.153, "barriers_ev": {"electrons": 1.272, "holes": 1.694}, "r2scan_gap_at_one_k_point_ev": 1.789, "largest_force_left_ev_angstrom": 0.113, "structure_from_learned_potential": {"lattice_angstrom": [[9.567, 5.524, 0.0], [-9.567, 5.524, 0.0], [0.0, 0.0, 47.52]], "sites_fractional": [["Ga", 0.0188, 0.5042, 0.5938], ["Ga", 0.1718, 0.8344, 0.5922], ["Ga", 0.0109, 0.0034, 0.5888], ["Ga", 0.1806, 0.3355, 0.5896], ["Ga", 0.3456, 0.6736, 0.5883], ["Ga", 0.3371, 0.1659, 0.5896], ["Ga", 0.5164, 0.5046, 0.5941], ["Ga", 0.6732, 0.8327, 0.5901], ["Ga", 0.5084, 0.9994, 0.5873], ["Ga", 0.6712, 0.3312, 0.5922], ["Ga", 0.8477, 0.6749, 0.5903], ["Ga", 0.8506, 0.1741, 0.5912], ["N", 0.1749, 0.6703, 0.5771], ["N", 0.3395, 0.9997, 0.5767], ["N", 0.175, 0.169, 0.5753], ["N", 0.3481, 0.5048, 0.578], ["N", 0.5127, 0.8373, 0.5749], ["N", 0.5068, 0.3354, 0.5778], ["N", 0.6751, 0.6673, 0.577], ["N", 0.8401, 0.0013, 0.5778], ["N", 0.6796, 0.1709, 0.5777], ["N", 0.8437, 0.5006, 0.5805], ["N", 0.0105, 0.838, 0.5754], ["N", 0.0141, 0.3396, 0.5768], ["Ga", 0.1667, 0.6671, 0.5363], ["Ga", 0.3326, 0.9991, 0.5358], ["Ga", 0.1676, 0.167, 0.535], ["Ga", 0.3359, 0.5005, 0.5364], ["Ga", 0.5016, 0.8336, 0.5347], ["Ga", 0.5008, 0.3343, 0.5365], ["Ga", 0.6669, 0.6661, 0.5362], ["Ga", 0.8338, 0.0001, 0.5362], ["Ga", 0.6692, 0.1682, 0.5361], ["Ga", 0.8352, 0.5, 0.5373], ["Ga", 0.0015, 0.8339, 0.5353], ["Ga", 0.002, 0.3349, 0.5361], ["N", 0.0, 0.5, 0.5223], ["N", 0.1667, 0.8333, 0.5223], ["N", 0.0, 0.0, 0.5223], ["N", 0.1667, 0.3333, 0.5223], ["N", 0.3333, 0.6667, 0.5223], ["N", 0.3333, 0.1667, 0.5223], ["N", 0.5, 0.5, 0.5223], ["N", 0.6667, 0.8333, 0.5223], ["N", 0.5, 0.0, 0.5223], ["N", 0.6667, 0.3333, 0.5223], ["N", 0.8333, 0.6667, 0.5223], ["N", 0.8333, 0.1667, 0.5223], ["Ga", 0.0, 0.5, 0.4811], ["Ga", 0.1667, 0.8333, 0.4811], ["Ga", 0.0, 0.0, 0.4811], ["Ga", 0.1667, 0.3333, 0.4811], ["Ga", 0.3333, 0.6667, 0.4811], ["Ga", 0.3333, 0.1667, 0.4811], ["Ga", 0.5, 0.5, 0.4811], ["Ga", 0.6667, 0.8333, 0.4811], ["Ga", 0.5, 0.0, 0.4811], ["Ga", 0.6667, 0.3333, 0.4811], ["Ga", 0.8333, 0.6667, 0.4811], ["Ga", 0.8333, 0.1667, 0.4811], ["N", 0.1667, 0.6667, 0.4677], ["N", 0.3333, 1.0, 0.4677], ["N", 0.1667, 0.1667, 0.4677], ["N", 0.3333, 0.5, 0.4677], ["N", 0.5, 0.8333, 0.4677], ["N", 0.5, 0.3333, 0.4677], ["N", 0.6667, 0.6667, 0.4677], ["N", 0.8333, 1.0, 0.4677], ["N", 0.6667, 0.1667, 0.4677], ["N", 0.8333, 0.5, 0.4677], ["N", 0.0, 0.8333, 0.4677], ["N", 1.0, 0.3333, 0.4677], ["Ga", 0.1667, 0.6667, 0.4265], ["Ga", 0.3333, 1.0, 0.4265], ["Ga", 0.1667, 0.1667, 0.4265], ["Ga", 0.3333, 0.5, 0.4265], ["Ga", 0.5, 0.8333, 0.4265], ["Ga", 0.5, 0.3333, 0.4265], ["Ga", 0.6667, 0.6667, 0.4265], ["Ga", 0.8333, 1.0, 0.4265], ["Ga", 0.6667, 0.1667, 0.4265], ["Ga", 0.8333, 0.5, 0.4265], ["Ga", 0.0, 0.8333, 0.4265], ["Ga", 1.0, 0.3333, 0.4265], ["N", 0.0, 0.5, 0.413], ["N", 0.1667, 0.8333, 0.413], ["N", 0.0, 0.0, 0.413], ["N", 0.1667, 0.3333, 0.413], ["N", 0.3333, 0.6667, 0.413], ["N", 0.3333, 0.1667, 0.413], ["N", 0.5, 0.5, 0.413], ["N", 0.6667, 0.8333, 0.413], ["N", 0.5, 0.0, 0.413], ["N", 0.6667, 0.3333, 0.413], ["N", 0.8333, 0.6667, 0.413], ["N", 0.8333, 0.1667, 0.413], ["Ga", 0.0, 0.5, 0.3718], ["Ga", 0.1667, 0.8333, 0.3718], ["Ga", 0.0, 0.0, 0.3718], ["Ga", 0.1667, 0.3333, 0.3718], ["Ga", 0.3333, 0.6667, 0.3718], ["Ga", 0.3333, 0.1667, 0.3718], ["Ga", 0.5, 0.5, 0.3718], ["Ga", 0.6667, 0.8333, 0.3718], ["Ga", 0.5, 0.0, 0.3718], ["Ga", 0.6667, 0.3333, 0.3718], ["Ga", 0.8333, 0.6667, 0.3718], ["Ga", 0.8333, 0.1667, 0.3718], ["N", 0.1667, 0.6667, 0.3583], ["N", 0.3333, 1.0, 0.3583], ["N", 0.1667, 0.1667, 0.3583], ["N", 0.3333, 0.5, 0.3583], ["N", 0.5, 0.8333, 0.3583], ["N", 0.5, 0.3333, 0.3583], ["N", 0.6667, 0.6667, 0.3583], ["N", 0.8333, 1.0, 0.3583], ["N", 0.6667, 0.1667, 0.3583], ["N", 0.8333, 0.5, 0.3583], ["N", 0.0, 0.8333, 0.3583], ["N", 1.0, 0.3333, 0.3583], ["H", 0.3333, 1.0, 0.3369], ["H", 0.1667, 0.1667, 0.3369], ["H", 0.3333, 0.5, 0.3369], ["H", 0.5, 0.8333, 0.3369], ["H", 0.6667, 0.6667, 0.3369], ["H", 0.6667, 0.1667, 0.3369], ["H", 0.8333, 0.5, 0.3369], ["H", 0.0, 0.8333, 0.3369], ["H", 1.0, 0.3333, 0.3369], ["Ga", 0.9971, 0.4968, 0.0022], ["Ga", 0.1646, 0.8308, 0.9988], ["Ga", 0.0107, 0.0019, 0.9992], ["Ga", 0.164, 0.333, 0.0006], ["Ga", 0.3318, 0.6717, 0.0007], ["Ga", 0.3421, 0.176, 0.002], ["Ga", 0.4972, 0.5051, 0.9983], ["Ga", 0.6669, 0.8355, 0.9991], ["Ga", 0.4975, 0.9984, 0.0], ["Ga", 0.667, 0.3367, 0.0048], ["Ga", 0.8346, 0.6613, 0.9994], ["Ga", 0.8308, 0.1653, 0.0007], ["N", 0.1641, 0.6662, 0.0137], ["N", 0.3313, 0.0, 0.0126], ["N", 0.1719, 0.1729, 0.0136], ["N", 0.3293, 0.502, 0.0131], ["N", 0.5002, 0.8343, 0.014], ["N", 0.5011, 0.3423, 0.0155], ["N", 0.6691, 0.6685, 0.0116], ["N", 0.8383, 0.0005, 0.0122], ["N", 0.6638, 0.1645, 0.0138], ["N", 0.8356, 0.5023, 0.0159], ["N", 0.9985, 0.8283, 0.0135], ["N", 0.9983, 0.3288, 0.0142], ["Ga", 0.1666, 0.6672, 0.0547], ["Ga", 0.3327, 0.9993, 0.0543], ["Ga", 0.1669, 0.1674, 0.0547], ["Ga", 0.3332, 0.5002, 0.0544], ["Ga", 0.5003, 0.8333, 0.0548], ["Ga", 0.4995, 0.335, 0.0556], ["Ga", 0.6673, 0.6667, 0.0537], ["Ga", 0.8343, 0.9996, 0.0539], ["Ga", 0.6662, 0.1656, 0.0551], ["Ga", 0.8344, 0.5017, 0.0559], ["Ga", 0.9997, 0.8321, 0.0543], ["Ga", 0.0, 0.3326, 0.0551], ["N", 0.0, 0.5, 0.0681], ["N", 0.1667, 0.8333, 0.0681], ["N", 0.0, 0.0, 0.0681], ["N", 0.1667, 0.3333, 0.0681], ["N", 0.3333, 0.6667, 0.0681], ["N", 0.3333, 0.1667, 0.0681], ["N", 0.5, 0.5, 0.0681], ["N", 0.6667, 0.8333, 0.0681], ["N", 0.5, 0.0, 0.0681], ["N", 0.6667, 0.3333, 0.0681], ["N", 0.8333, 0.6667, 0.0681], ["N", 0.8333, 0.1667, 0.0681], ["Ga", 0.0, 0.5, 0.1093], ["Ga", 0.1667, 0.8333, 0.1093], ["Ga", 0.0, 0.0, 0.1093], ["Ga", 0.1667, 0.3333, 0.1093], ["Ga", 0.3333, 0.6667, 0.1093], ["Ga", 0.3333, 0.1667, 0.1093], ["Ga", 0.5, 0.5, 0.1093], ["Ga", 0.6667, 0.8333, 0.1093], ["Ga", 0.5, 0.0, 0.1093], ["Ga", 0.6667, 0.3333, 0.1093], ["Ga", 0.8333, 0.6667, 0.1093], ["Ga", 0.8333, 0.1667, 0.1093], ["N", 0.1667, 0.6667, 0.1228], ["N", 0.3333, 1.0, 0.1228], ["N", 0.1667, 0.1667, 0.1228], ["N", 0.3333, 0.5, 0.1228], ["N", 0.5, 0.8333, 0.1228], ["N", 0.5, 0.3333, 0.1228], ["N", 0.6667, 0.6667, 0.1228], ["N", 0.8333, 1.0, 0.1228], ["N", 0.6667, 0.1667, 0.1228], ["N", 0.8333, 0.5, 0.1228], ["N", 0.0, 0.8333, 0.1228], ["N", 1.0, 0.3333, 0.1228], ["Ga", 0.1667, 0.6667, 0.164], ["Ga", 0.3333, 1.0, 0.164], ["Ga", 0.1667, 0.1667, 0.164], ["Ga", 0.3333, 0.5, 0.164], ["Ga", 0.5, 0.8333, 0.164], ["Ga", 0.5, 0.3333, 0.164], ["Ga", 0.6667, 0.6667, 0.164], ["Ga", 0.8333, 1.0, 0.164], ["Ga", 0.6667, 0.1667, 0.164], ["Ga", 0.8333, 0.5, 0.164], ["Ga", 0.0, 0.8333, 0.164], ["Ga", 1.0, 0.3333, 0.164], ["N", 0.0, 0.5, 0.1774], ["N", 0.1667, 0.8333, 0.1774], ["N", 0.0, 0.0, 0.1774], ["N", 0.1667, 0.3333, 0.1774], ["N", 0.3333, 0.6667, 0.1774], ["N", 0.3333, 0.1667, 0.1774], ["N", 0.5, 0.5, 0.1774], ["N", 0.6667, 0.8333, 0.1774], ["N", 0.5, 0.0, 0.1774], ["N", 0.6667, 0.3333, 0.1774], ["N", 0.8333, 0.6667, 0.1774], ["N", 0.8333, 0.1667, 0.1774], ["Ga", 0.0, 0.5, 0.2186], ["Ga", 0.1667, 0.8333, 0.2186], ["Ga", 0.0, 0.0, 0.2186], ["Ga", 0.1667, 0.3333, 0.2186], ["Ga", 0.3333, 0.6667, 0.2186], ["Ga", 0.3333, 0.1667, 0.2186], ["Ga", 0.5, 0.5, 0.2186], ["Ga", 0.6667, 0.8333, 0.2186], ["Ga", 0.5, 0.0, 0.2186], ["Ga", 0.6667, 0.3333, 0.2186], ["Ga", 0.8333, 0.6667, 0.2186], ["Ga", 0.8333, 0.1667, 0.2186], ["N", 0.1667, 0.6667, 0.2321], ["N", 0.3333, 1.0, 0.2321], ["N", 0.1667, 0.1667, 0.2321], ["N", 0.3333, 0.5, 0.2321], ["N", 0.5, 0.8333, 0.2321], ["N", 0.5, 0.3333, 0.2321], ["N", 0.6667, 0.6667, 0.2321], ["N", 0.8333, 1.0, 0.2321], ["N", 0.6667, 0.1667, 0.2321], ["N", 0.8333, 0.5, 0.2321], ["N", 0.0, 0.8333, 0.2321], ["N", 1.0, 0.3333, 0.2321], ["H", 0.3333, 1.0, 0.2536], ["H", 0.1667, 0.1667, 0.2536], ["H", 0.3333, 0.5, 0.2536], ["H", 0.5, 0.8333, 0.2536], ["H", 0.6667, 0.6667, 0.2536], ["H", 0.6667, 0.1667, 0.2536], ["H", 0.8333, 0.5, 0.2536], ["H", 0.0, 0.8333, 0.2536], ["H", 1.0, 0.3333, 0.2536], ["O", 0.5714, 0.3122, 0.8177], ["O", 0.3194, 0.7654, 0.7779], ["Ga", 0.8866, 0.0566, 0.6527], ["O", 0.2642, 0.863, 0.7202], ["O", 0.7994, 0.5453, 0.812], ["O", 0.467, 0.0839, 0.6763], ["Al", 0.6925, 0.6658, 0.76], ["Al", 0.3246, 0.8903, 0.7565], ["Al", 0.7672, 0.9235, 0.8454], ["O", 0.3216, 0.6708, 0.9613], ["O", 0.4991, 0.0221, 0.7515], ["O", 0.0372, 0.0834, 0.7656], ["O", 0.3778, 0.7168, 0.6256], ["Al", 0.4481, 0.1643, 0.7585], ["Ga", 0.6105, 0.2594, 0.8919], ["O", 0.3877, 0.2106, 0.9632], ["Ga", 0.2941, 0.0192, 0.6979], ["Al", 0.3393, 0.8548, 0.9395], ["O", 0.6681, 0.3778, 0.968], ["Al", 0.6778, 0.13, 0.7582], ["O", 0.8446, 0.5273, 0.6483], ["N", 0.4441, 0.1928, 0.8697], ["Al", 0.0217, 0.8691, 0.6448], ["O", 0.4988, 0.4955, 0.715], ["O", 0.2458, 0.1887, 0.9131], ["Al", 0.3697, 0.32, 0.7092], ["N", 0.9945, 0.3161, 0.7385], ["O", 0.616, 0.1077, 0.91], ["Al", 0.958, 0.5253, 0.6719], ["O", 0.2136, 0.1181, 0.8218], ["Ga", 0.493, 0.6563, 0.7166], ["O", 0.9033, 0.9613, 0.8716], ["O", 0.1335, 0.8148, 0.6296], ["O", 0.1396, 0.9758, 0.8707], ["Ga", 0.2001, 0.1122, 0.7821], ["O", 0.2095, 0.2796, 0.7264], ["Al", 0.2436, 0.636, 0.6502], ["O", 0.8017, 0.7292, 0.7288], ["Al", 0.3689, 0.4366, 0.6503], ["N", 0.0632, 0.9903, 0.9628], ["Ga", 0.2341, 0.0753, 0.9447], ["O", 0.7249, 0.9603, 0.9144], ["Al", 0.9557, 0.314, 0.9428], ["O", 0.2207, 0.3207, 0.6276], ["Al", 0.9704, 0.8239, 0.8786], ["O", 0.3296, 0.14, 0.6287], ["Al", 0.5293, 0.8715, 0.6466], ["N", 0.5527, 0.5218, 0.6357], ["O", 0.9576, 0.8088, 0.8389], ["Ga", 0.3043, 0.6331, 0.8881], ["Al", 0.5699, 0.211, 0.7015], ["O", 0.8735, 0.8884, 0.6666], ["O", 0.8847, 0.5061, 0.7083], ["O", 0.6859, 0.7442, 0.8346], ["O", 0.9487, 0.4456, 0.9657], ["O", 0.8742, 0.0232, 0.7151], ["Al", 0.6992, 0.5643, 0.8955], ["O", 0.888, 0.6423, 0.889], ["Ga", 0.518, 0.5789, 0.8461], ["Al", 0.8693, 0.9858, 0.7832], ["Al", 0.6651, 0.4438, 0.6526], ["O", 0.0584, 0.189, 0.6692], ["Al", 0.172, 0.2914, 0.9197], ["O", 0.4926, 0.9819, 0.9605], ["O", 0.3899, 0.4026, 0.8284], ["N", 0.6492, 0.4114, 0.9176], ["Al", 0.4062, 0.248, 0.8357], ["O", 0.3778, 0.2708, 0.7763], ["Ga", 0.946, 0.5032, 0.885], ["Al", 0.4734, 0.1254, 0.6405], ["Al", 0.812, 0.7145, 0.816], ["O", 0.8716, 0.652, 0.9588], ["Al", 0.0522, 0.9994, 0.8396], ["Al", 0.3809, 0.6647, 0.7645], ["Al", 0.7091, 0.7094, 0.6463], ["O", 0.3398, 0.294, 0.6726], ["O", 0.4017, 0.7893, 0.6745], ["O", 0.9605, 0.8767, 0.9149], ["Al", 0.8153, 0.4662, 0.9448], ["O", 0.654, 0.8644, 0.9611], ["O", 0.6341, 0.8257, 0.7036], ["Al", 0.5879, 0.9561, 0.8903], ["O", 0.1472, 0.3515, 0.9576], ["Al", 0.717, 0.0142, 0.7024], ["Al", 0.7361, 0.545, 0.7125], ["Al", 0.9015, 0.0039, 0.9081], ["Al", 0.1918, 0.1552, 0.6513], ["Al", 0.3178, 0.5187, 0.949], ["O", 0.2815, 0.0112, 0.7709], ["N", 0.4361, 0.8009, 0.9113], ["O", 0.7037, 0.0205, 0.6662], ["O", 0.2989, 0.9831, 0.9198], ["Al", 0.0697, 0.3425, 0.6514], ["O", 0.2604, 0.4953, 0.6654], ["O", 0.5863, 0.5419, 0.79], ["O", 0.6536, 0.9726, 0.8575], ["O", 0.0452, 0.0261, 0.6276], ["O", 0.897, 0.3999, 0.9183], ["N", 0.4702, 0.5021, 0.9583], ["Al", 0.4046, 0.4304, 0.7909], ["O", 0.1352, 0.6541, 0.6771], ["O", 0.7118, 0.175, 0.717], ["Al", 0.6645, 0.4254, 0.7846], ["O", 0.9152, 0.2002, 0.6279], ["O", 0.7798, 0.373, 0.8658], ["Ga", 0.1871, 0.436, 0.7378], ["O", 0.6355, 0.2603, 0.7692], ["O", 0.6526, 0.8242, 0.6304], ["O", 0.7232, 0.646, 0.6808], ["N", 0.3106, 0.6243, 0.7265], ["O", 0.0882, 0.4989, 0.6302], ["O", 0.7042, 0.5067, 0.7507], ["O", 0.4099, 0.6389, 0.8594], ["O", 0.8193, 0.8017, 0.7838], ["O", 0.6387, 0.3796, 0.6886], ["Al", 0.2746, 0.7298, 0.7012], ["O", 0.1307, 0.6069, 0.8818], ["Ga", 0.5788, 0.7535, 0.9289], ["Al", 0.7988, 0.8244, 0.7004], ["O", 0.9564, 0.3637, 0.6774], ["O", 0.2979, 0.4852, 0.7748], ["Al", 0.6611, 0.0318, 0.9432], ["O", 0.7642, 0.0506, 0.7716], ["N", 0.4122, 0.1837, 0.7213], ["O", 0.2687, 0.4729, 0.9129], ["O", 0.632, 0.512, 0.8609], ["O", 0.1692, 0.8104, 0.9584], ["O", 0.507, 0.9979, 0.6265], ["Al", 0.705, 0.4294, 0.8401], ["Al", 0.0222, 0.1659, 0.7318], ["O", 0.617, 0.2906, 0.631], ["O", 0.5545, 0.7086, 0.7555], ["O", 0.857, 0.7472, 0.6256], ["Al", 0.2921, 0.0804, 0.8898], ["O", 0.9122, 0.0148, 0.8202], ["O", 0.8133, 0.1653, 0.9606], ["Al", 0.5278, 0.3752, 0.948], ["Al", 0.0062, 0.8194, 0.9467], ["Al", 0.898, 0.3506, 0.7125], ["O", 0.6558, 0.6851, 0.906], ["O", 0.1562, 0.9948, 0.6736], ["O", 0.9904, 0.1911, 0.9169]]}, "structure_after_r2scan": {"lattice_angstrom": [[9.567, 5.524, 0.0], [-9.567, 5.524, 0.0], [0.0, 0.0, 47.52]], "sites_fractional": [["Ga", 0.0112, 0.5013, 0.5932], ["Ga", 0.1653, 0.8322, 0.592], ["Ga", 0.0047, 0.0015, 0.5885], ["Ga", 0.1742, 0.3334, 0.5892], ["Ga", 0.3389, 0.6715, 0.5882], ["Ga", 0.3309, 0.1641, 0.5894], ["Ga", 0.5091, 0.5023, 0.5938], ["Ga", 0.667, 0.8307, 0.5901], ["Ga", 0.5024, 0.9976, 0.5874], ["Ga", 0.6644, 0.3286, 0.5924], ["Ga", 0.8413, 0.6728, 0.5903], ["Ga", 0.8439, 0.1719, 0.5908], ["N", 0.1688, 0.6681, 0.577], ["N", 0.3341, 0.9981, 0.5766], ["N", 0.1694, 0.1672, 0.5752], ["N", 0.3421, 0.5031, 0.5779], ["N", 0.5068, 0.8354, 0.575], ["N", 0.5014, 0.3336, 0.5777], ["N", 0.6694, 0.6656, 0.577], ["N", 0.8344, 0.9994, 0.5777], ["N", 0.6736, 0.169, 0.5777], ["N", 0.8373, 0.4984, 0.5805], ["N", 0.0043, 0.8359, 0.5753], ["N", 0.0083, 0.3371, 0.5766], ["Ga", 0.1661, 0.6671, 0.5362], ["Ga", 0.3321, 0.999, 0.5358], ["Ga", 0.1672, 0.1668, 0.535], ["Ga", 0.3355, 0.5004, 0.5364], ["Ga", 0.5012, 0.8335, 0.5348], ["Ga", 0.5003, 0.3342, 0.5365], ["Ga", 0.6664, 0.6659, 0.5362], ["Ga", 0.8331, 0.9997, 0.5362], ["Ga", 0.6684, 0.168, 0.5362], ["Ga", 0.8343, 0.4997, 0.5373], ["Ga", 0.0009, 0.8336, 0.5354], ["Ga", 0.0014, 0.3346, 0.536], ["N", 0.0, 0.5, 0.5223], ["N", 0.1667, 0.8333, 0.5223], ["N", 0.0, 0.0, 0.5223], ["N", 0.1667, 0.3333, 0.5223], ["N", 0.3333, 0.6667, 0.5223], ["N", 0.3333, 0.1667, 0.5223], ["N", 0.5, 0.5, 0.5223], ["N", 0.6667, 0.8333, 0.5223], ["N", 0.5, 0.0, 0.5223], ["N", 0.6667, 0.3333, 0.5223], ["N", 0.8333, 0.6667, 0.5223], ["N", 0.8333, 0.1667, 0.5223], ["Ga", 0.0, 0.5, 0.4811], ["Ga", 0.1667, 0.8333, 0.4811], ["Ga", 0.0, 0.0, 0.4811], ["Ga", 0.1667, 0.3333, 0.4811], ["Ga", 0.3333, 0.6667, 0.4811], ["Ga", 0.3333, 0.1667, 0.4811], ["Ga", 0.5, 0.5, 0.4811], ["Ga", 0.6667, 0.8333, 0.4811], ["Ga", 0.5, 0.0, 0.4811], ["Ga", 0.6667, 0.3333, 0.4811], ["Ga", 0.8333, 0.6667, 0.4811], ["Ga", 0.8333, 0.1667, 0.4811], ["N", 0.1667, 0.6667, 0.4677], ["N", 0.3333, 1.0, 0.4677], ["N", 0.1667, 0.1667, 0.4677], ["N", 0.3333, 0.5, 0.4677], ["N", 0.5, 0.8333, 0.4677], ["N", 0.5, 0.3333, 0.4677], ["N", 0.6667, 0.6667, 0.4677], ["N", 0.8333, 1.0, 0.4677], ["N", 0.6667, 0.1667, 0.4677], ["N", 0.8333, 0.5, 0.4677], ["N", 0.0, 0.8333, 0.4677], ["N", 1.0, 0.3333, 0.4677], ["Ga", 0.1667, 0.6667, 0.4265], ["Ga", 0.3333, 1.0, 0.4265], ["Ga", 0.1667, 0.1667, 0.4265], ["Ga", 0.3333, 0.5, 0.4265], ["Ga", 0.5, 0.8333, 0.4265], ["Ga", 0.5, 0.3333, 0.4265], ["Ga", 0.6667, 0.6667, 0.4265], ["Ga", 0.8333, 1.0, 0.4265], ["Ga", 0.6667, 0.1667, 0.4265], ["Ga", 0.8333, 0.5, 0.4265], ["Ga", 0.0, 0.8333, 0.4265], ["Ga", 1.0, 0.3333, 0.4265], ["N", 0.0, 0.5, 0.413], ["N", 0.1667, 0.8333, 0.413], ["N", 0.0, 0.0, 0.413], ["N", 0.1667, 0.3333, 0.413], ["N", 0.3333, 0.6667, 0.413], ["N", 0.3333, 0.1667, 0.413], ["N", 0.5, 0.5, 0.413], ["N", 0.6667, 0.8333, 0.413], ["N", 0.5, 0.0, 0.413], ["N", 0.6667, 0.3333, 0.413], ["N", 0.8333, 0.6667, 0.413], ["N", 0.8333, 0.1667, 0.413], ["Ga", 0.0, 0.5, 0.3718], ["Ga", 0.1667, 0.8333, 0.3718], ["Ga", 0.0, 0.0, 0.3718], ["Ga", 0.1667, 0.3333, 0.3718], ["Ga", 0.3333, 0.6667, 0.3718], ["Ga", 0.3333, 0.1667, 0.3718], ["Ga", 0.5, 0.5, 0.3718], ["Ga", 0.6667, 0.8333, 0.3718], ["Ga", 0.5, 0.0, 0.3718], ["Ga", 0.6667, 0.3333, 0.3718], ["Ga", 0.8333, 0.6667, 0.3718], ["Ga", 0.8333, 0.1667, 0.3718], ["N", 0.1667, 0.6667, 0.3583], ["N", 0.3333, 1.0, 0.3583], ["N", 0.1667, 0.1667, 0.3583], ["N", 0.3333, 0.5, 0.3583], ["N", 0.5, 0.8333, 0.3583], ["N", 0.5, 0.3333, 0.3583], ["N", 0.6667, 0.6667, 0.3583], ["N", 0.8333, 1.0, 0.3583], ["N", 0.6667, 0.1667, 0.3583], ["N", 0.8333, 0.5, 0.3583], ["N", 0.0, 0.8333, 0.3583], ["N", 1.0, 0.3333, 0.3583], ["H", 0.3333, 1.0, 0.3369], ["H", 0.1667, 0.1667, 0.3369], ["H", 0.3333, 0.5, 0.3369], ["H", 0.5, 0.8333, 0.3369], ["H", 0.6667, 0.6667, 0.3369], ["H", 0.6667, 0.1667, 0.3369], ["H", 0.8333, 0.5, 0.3369], ["H", 0.0, 0.8333, 0.3369], ["H", 1.0, 0.3333, 0.3369], ["Ga", 0.993, 0.4952, 0.0014], ["Ga", 0.1594, 0.8284, 0.9985], ["Ga", 0.0056, 0.9999, 0.9989], ["Ga", 0.1591, 0.3306, 0.0003], ["Ga", 0.3275, 0.6696, 0.0006], ["Ga", 0.3377, 0.1739, 0.0017], ["Ga", 0.4923, 0.5034, 0.9982], ["Ga", 0.6618, 0.834, 0.9987], ["Ga", 0.4921, 0.9961, 0.9998], ["Ga", 0.6627, 0.335, 0.0045], ["Ga", 0.8301, 0.6595, 0.9992], ["Ga", 0.8258, 0.1634, 0.0003], ["N", 0.1598, 0.6645, 0.0135], ["N", 0.3266, 0.9982, 0.0125], ["N", 0.1678, 0.1706, 0.0135], ["N", 0.3246, 0.4999, 0.0132], ["N", 0.496, 0.8328, 0.014], ["N", 0.497, 0.3403, 0.0154], ["N", 0.665, 0.6675, 0.0114], ["N", 0.8337, 0.9991, 0.012], ["N", 0.6593, 0.1626, 0.0136], ["N", 0.8319, 0.5006, 0.0156], ["N", 0.9945, 0.8268, 0.0135], ["N", 0.9938, 0.3273, 0.0138], ["Ga", 0.1659, 0.6668, 0.0546], ["Ga", 0.3322, 0.9992, 0.0543], ["Ga", 0.1666, 0.1674, 0.0546], ["Ga", 0.3324, 0.4999, 0.0544], ["Ga", 0.4998, 0.8332, 0.0547], ["Ga", 0.4991, 0.3349, 0.0555], ["Ga", 0.6668, 0.6667, 0.0536], ["Ga", 0.8337, 0.9995, 0.0538], ["Ga", 0.6656, 0.1654, 0.0549], ["Ga", 0.8341, 0.5016, 0.0557], ["Ga", 0.9993, 0.8319, 0.0543], ["Ga", 0.9995, 0.3325, 0.0549], ["N", 0.0, 0.5, 0.0681], ["N", 0.1667, 0.8333, 0.0681], ["N", 0.0, 0.0, 0.0681], ["N", 0.1667, 0.3333, 0.0681], ["N", 0.3333, 0.6667, 0.0681], ["N", 0.3333, 0.1667, 0.0681], ["N", 0.5, 0.5, 0.0681], ["N", 0.6667, 0.8333, 0.0681], ["N", 0.5, 0.0, 0.0681], ["N", 0.6667, 0.3333, 0.0681], ["N", 0.8333, 0.6667, 0.0681], ["N", 0.8333, 0.1667, 0.0681], ["Ga", 0.0, 0.5, 0.1093], ["Ga", 0.1667, 0.8333, 0.1093], ["Ga", 0.0, 0.0, 0.1093], ["Ga", 0.1667, 0.3333, 0.1093], ["Ga", 0.3333, 0.6667, 0.1093], ["Ga", 0.3333, 0.1667, 0.1093], ["Ga", 0.5, 0.5, 0.1093], ["Ga", 0.6667, 0.8333, 0.1093], ["Ga", 0.5, 0.0, 0.1093], ["Ga", 0.6667, 0.3333, 0.1093], ["Ga", 0.8333, 0.6667, 0.1093], ["Ga", 0.8333, 0.1667, 0.1093], ["N", 0.1667, 0.6667, 0.1228], ["N", 0.3333, 1.0, 0.1228], ["N", 0.1667, 0.1667, 0.1228], ["N", 0.3333, 0.5, 0.1228], ["N", 0.5, 0.8333, 0.1228], ["N", 0.5, 0.3333, 0.1228], ["N", 0.6667, 0.6667, 0.1228], ["N", 0.8333, 1.0, 0.1228], ["N", 0.6667, 0.1667, 0.1228], ["N", 0.8333, 0.5, 0.1228], ["N", 0.0, 0.8333, 0.1228], ["N", 1.0, 0.3333, 0.1228], ["Ga", 0.1667, 0.6667, 0.164], ["Ga", 0.3333, 1.0, 0.164], ["Ga", 0.1667, 0.1667, 0.164], ["Ga", 0.3333, 0.5, 0.164], ["Ga", 0.5, 0.8333, 0.164], ["Ga", 0.5, 0.3333, 0.164], ["Ga", 0.6667, 0.6667, 0.164], ["Ga", 0.8333, 1.0, 0.164], ["Ga", 0.6667, 0.1667, 0.164], ["Ga", 0.8333, 0.5, 0.164], ["Ga", 0.0, 0.8333, 0.164], ["Ga", 1.0, 0.3333, 0.164], ["N", 0.0, 0.5, 0.1774], ["N", 0.1667, 0.8333, 0.1774], ["N", 0.0, 0.0, 0.1774], ["N", 0.1667, 0.3333, 0.1774], ["N", 0.3333, 0.6667, 0.1774], ["N", 0.3333, 0.1667, 0.1774], ["N", 0.5, 0.5, 0.1774], ["N", 0.6667, 0.8333, 0.1774], ["N", 0.5, 0.0, 0.1774], ["N", 0.6667, 0.3333, 0.1774], ["N", 0.8333, 0.6667, 0.1774], ["N", 0.8333, 0.1667, 0.1774], ["Ga", 0.0, 0.5, 0.2186], ["Ga", 0.1667, 0.8333, 0.2186], ["Ga", 0.0, 0.0, 0.2186], ["Ga", 0.1667, 0.3333, 0.2186], ["Ga", 0.3333, 0.6667, 0.2186], ["Ga", 0.3333, 0.1667, 0.2186], ["Ga", 0.5, 0.5, 0.2186], ["Ga", 0.6667, 0.8333, 0.2186], ["Ga", 0.5, 0.0, 0.2186], ["Ga", 0.6667, 0.3333, 0.2186], ["Ga", 0.8333, 0.6667, 0.2186], ["Ga", 0.8333, 0.1667, 0.2186], ["N", 0.1667, 0.6667, 0.2321], ["N", 0.3333, 1.0, 0.2321], ["N", 0.1667, 0.1667, 0.2321], ["N", 0.3333, 0.5, 0.2321], ["N", 0.5, 0.8333, 0.2321], ["N", 0.5, 0.3333, 0.2321], ["N", 0.6667, 0.6667, 0.2321], ["N", 0.8333, 1.0, 0.2321], ["N", 0.6667, 0.1667, 0.2321], ["N", 0.8333, 0.5, 0.2321], ["N", 0.0, 0.8333, 0.2321], ["N", 1.0, 0.3333, 0.2321], ["H", 0.3333, 1.0, 0.2536], ["H", 0.1667, 0.1667, 0.2536], ["H", 0.3333, 0.5, 0.2536], ["H", 0.5, 0.8333, 0.2536], ["H", 0.6667, 0.6667, 0.2536], ["H", 0.6667, 0.1667, 0.2536], ["H", 0.8333, 0.5, 0.2536], ["H", 0.0, 0.8333, 0.2536], ["H", 1.0, 0.3333, 0.2536], ["O", 0.5476, 0.3043, 0.8174], ["O", 0.2913, 0.7556, 0.7778], ["Ga", 0.8685, 0.0517, 0.6531], ["O", 0.24, 0.8556, 0.7199], ["O", 0.7744, 0.5368, 0.8115], ["O", 0.4468, 0.0769, 0.6764], ["Al", 0.6661, 0.6575, 0.7599], ["Al", 0.2965, 0.8807, 0.7565], ["Al", 0.7458, 0.9148, 0.8456], ["O", 0.3123, 0.6649, 0.9614], ["O", 0.4716, 0.013, 0.7515], ["O", 0.0105, 0.073, 0.7655], ["O", 0.363, 0.7122, 0.6257], ["Al", 0.4212, 0.1551, 0.7582], ["Ga", 0.5915, 0.2538, 0.8916], ["O", 0.3792, 0.2071, 0.9628], ["Ga", 0.2738, 0.0125, 0.6978], ["Al", 0.3276, 0.8517, 0.9392], ["O", 0.66, 0.3736, 0.9677], ["Al", 0.65, 0.1203, 0.7583], ["O", 0.825, 0.5181, 0.6478], ["N", 0.4256, 0.1847, 0.8692], ["Al", 0.0092, 0.8648, 0.6445], ["O", 0.473, 0.4886, 0.714], ["O", 0.2301, 0.1822, 0.9126], ["Al", 0.3453, 0.3126, 0.7091], ["N", 0.9713, 0.3083, 0.7383], ["O", 0.6005, 0.1038, 0.9098], ["Al", 0.9376, 0.5183, 0.672], ["O", 0.19, 0.1107, 0.8218], ["Ga", 0.468, 0.6492, 0.7163], ["O", 0.8844, 0.9559, 0.8715], ["O", 0.1211, 0.8107, 0.6291], ["O", 0.1205, 0.9681, 0.8703], ["Ga", 0.1741, 0.1044, 0.7821], ["O", 0.1852, 0.2708, 0.7263], ["Al", 0.2268, 0.6305, 0.6501], ["O", 0.7779, 0.7226, 0.729], ["Al", 0.3537, 0.4314, 0.6504], ["N", 0.0543, 0.9877, 0.9623], ["Ga", 0.2246, 0.073, 0.9444], ["O", 0.7105, 0.9575, 0.914], ["Al", 0.942, 0.3096, 0.9422], ["O", 0.2068, 0.3159, 0.6273], ["Al", 0.9514, 0.8173, 0.8783], ["O", 0.315, 0.1347, 0.6283], ["Al", 0.5121, 0.8646, 0.6467], ["N", 0.5387, 0.5169, 0.6355], ["O", 0.9355, 0.8019, 0.8387], ["Ga", 0.2867, 0.6275, 0.8886], ["Al", 0.5471, 0.2049, 0.7016], ["O", 0.8541, 0.8821, 0.6665], ["O", 0.8634, 0.499, 0.7082], ["O", 0.6639, 0.7357, 0.8349], ["O", 0.9423, 0.4443, 0.9648], ["O", 0.8523, 0.0168, 0.7145], ["Al", 0.6805, 0.5587, 0.8951], ["O", 0.8691, 0.636, 0.8884], ["Ga", 0.4961, 0.57, 0.8463], ["Al", 0.8429, 0.9768, 0.7832], ["Al", 0.6458, 0.436, 0.6526], ["O", 0.0416, 0.1835, 0.6688], ["Al", 0.1591, 0.2862, 0.9203], ["O", 0.4812, 0.978, 0.9603], ["O", 0.3667, 0.3934, 0.8285], ["N", 0.635, 0.407, 0.9172], ["Al", 0.3835, 0.2394, 0.8355], ["O", 0.3515, 0.2622, 0.7762], ["Ga", 0.9265, 0.4961, 0.8846], ["Al", 0.4571, 0.1182, 0.6405], ["Al", 0.7898, 0.7065, 0.8159], ["O", 0.8626, 0.6486, 0.9585], ["Al", 0.0298, 0.992, 0.8395], ["Al", 0.3557, 0.6574, 0.7645], ["Al", 0.6971, 0.7062, 0.6464], ["O", 0.3206, 0.2867, 0.6723], ["O", 0.3811, 0.7832, 0.6744], ["O", 0.9439, 0.8712, 0.9148], ["Al", 0.8051, 0.4629, 0.9443], ["O", 0.6441, 0.8618, 0.9608], ["O", 0.6121, 0.818, 0.7033], ["Al", 0.5709, 0.9523, 0.8902], ["O", 0.1384, 0.3451, 0.9579], ["Al", 0.694, 0.0063, 0.7023], ["Al", 0.7165, 0.5394, 0.7124], ["Al", 0.8869, 0.9998, 0.9079], ["Al", 0.1751, 0.15, 0.6507], ["Al", 0.3081, 0.5129, 0.9492], ["O", 0.2529, 0.0026, 0.7702], ["N", 0.4224, 0.7962, 0.9112], ["O", 0.6841, 0.0145, 0.6661], ["O", 0.284, 0.9771, 0.9193], ["Al", 0.0532, 0.3374, 0.6513], ["O", 0.2437, 0.4895, 0.6651], ["O", 0.5594, 0.5325, 0.7895], ["O", 0.6312, 0.9634, 0.8572], ["O", 0.0306, 0.0209, 0.6273], ["O", 0.8792, 0.3918, 0.9178], ["N", 0.4617, 0.4985, 0.9583], ["Al", 0.3783, 0.4215, 0.7911], ["O", 0.1148, 0.6467, 0.6766], ["O", 0.6874, 0.1664, 0.717], ["Al", 0.6388, 0.4172, 0.7842], ["O", 0.8991, 0.1952, 0.628], ["O", 0.7613, 0.3665, 0.8651], ["Ga", 0.1633, 0.4279, 0.7379], ["O", 0.6092, 0.2521, 0.7688], ["O", 0.6383, 0.8192, 0.6302], ["O", 0.7069, 0.6405, 0.6809], ["N", 0.286, 0.6164, 0.7263], ["O", 0.0742, 0.4932, 0.6298], ["O", 0.6787, 0.4986, 0.7503], ["O", 0.381, 0.6237, 0.8588], ["O", 0.7934, 0.7926, 0.7839], ["O", 0.6172, 0.3731, 0.6886], ["Al", 0.2522, 0.7234, 0.7011], ["O", 0.1121, 0.6012, 0.8832], ["Ga", 0.5664, 0.752, 0.9285], ["Al", 0.7779, 0.8178, 0.7003], ["O", 0.9377, 0.3575, 0.6774], ["O", 0.2737, 0.4777, 0.7748], ["Al", 0.6489, 0.0293, 0.9429], ["O", 0.7383, 0.0419, 0.7714], ["N", 0.3889, 0.1772, 0.721], ["O", 0.256, 0.4675, 0.9132], ["O", 0.6108, 0.5027, 0.8608], ["O", 0.1591, 0.8062, 0.9582], ["O", 0.4929, 0.9925, 0.6264], ["Al", 0.6825, 0.4202, 0.8396], ["Al", 0.998, 0.158, 0.732], ["O", 0.6007, 0.2834, 0.6308], ["O", 0.5294, 0.7013, 0.7552], ["O", 0.845, 0.7431, 0.6256], ["Al", 0.2738, 0.0721, 0.8893], ["O", 0.8881, 0.0057, 0.8201], ["O", 0.8017, 0.1623, 0.9604], ["Al", 0.5191, 0.3719, 0.948], ["Al", 0.9953, 0.8162, 0.9463], ["Al", 0.8764, 0.3436, 0.7125], ["O", 0.6354, 0.6799, 0.9045], ["O", 0.1381, 0.988, 0.6729], ["O", 0.9774, 0.1886, 0.9166]]}, "definitions": "The barrier for holes is the channel's valence edge less the insulator's, and that for electrons is the insulator's conduction edge less the channel's. By our own rule, the glass's valence edge passes over one filled level for every 20 anions, which in oxides usually puts it 0.2 to 0.7 eV under the highest, and with nitrogen can put it further. Its conduction edge passes over up to as many empty levels that are spread over fewer than ten atoms.", "run_times": ["r²SCAN and HSE06 on the channel's crystal (4 atoms): 11 s on 16 vCPUs (Intel Xeon).", "melt, quench and vibrations of the glass with PET-MAD, 6 runs (124 atoms): 2,200 to 2,322 s each on 4 vCPUs (AMD EPYC).", "r²SCAN relaxation of the glass in the DFT code, 6 runs (124 atoms): 117 to 654 s each on 16 vCPUs (AMD EPYC, Intel Xeon).", "levels of the glass in the DFT code, once with HSE06 and twice with dielectric-dependent PBE0, 6 runs (124 atoms): 199 to 460 s each on 16 vCPUs (AMD EPYC, Intel Xeon).", "melt and quench of the insulator on the channel with PET-MAD, 10 runs (310 atoms): 1,285 to 2,459 s each on 16 vCPUs (AMD EPYC).", "r²SCAN relaxation of the stack in the DFT code, 10 runs (400 atoms): 300 to 964 s each on 16 vCPUs (AMD EPYC, Intel Xeon)."]}